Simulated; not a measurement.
{"formula": "BaAuSi", "space_group": "P2_13", "property": "electric field gradients and quadrupole couplings", "method": {"name": "r²SCAN", "program": "dft", "known_error": "These runs use's own PAW data, which differ from the ground state's."}, "notes": ["The gradients are for atoms at rest. Vzz is the tensor's principal value of largest size. A coupling is the size of eQVzz/h, for the isotope's tabulated quadrupole moment Q (Stone, IAEA, INDC(NDS)-0833, 2021).", "Spin–orbit coupling is left out, which can move the gradients at and beside Au. In our tests it moved some heavy elements' by next to nothing, and Bi's in Bi₂Se₃ by over half."], "caution": "Some of these results are doubtful; see the notes after them.", "structure": {"cell": {"a": 6.824}, "sites": [["Ba", "4a", 0.1123, 0.1123, 0.1123], ["Au", "4a", 0.4005, 0.4005, 0.4005], ["Si", "4a", 0.8309, 0.8309, 0.8309]], "relaxed_in": "r²SCAN", "starting_structure": "a calculated one from the Alexandria database"}, "values": {"sites": {"Ba": {"Vzz_1e21_V_per_m2": -3.47, "asymmetry": 0.0, "isotope": "137Ba", "quadrupole_coupling_size_MHz": 19.8, "highest_NQR_line_MHz": 9.9}, "Au": {"Vzz_1e21_V_per_m2": 42.0, "asymmetry": 0.0, "Vzz_axis": "along ⟨111⟩", "isotope": "197Au", "quadrupole_coupling_size_MHz": 555, "highest_NQR_line_MHz": 278}, "Si": {"Vzz_1e21_V_per_m2": -0.19, "asymmetry": 0.0}}}, "ground_state": {"method": "r²SCAN", "program": "dft", "energy_above_hull_meV_per_atom": 13, "magnetic_order": "none"}, "notes_on_the_results": {"notes": ["Among the atoms of Au, Vzz lies along 4 different directions.", "By Löwdin's projections in the DFT code, Au's d orbitals hold 9.56 electrons, and dxy + dx²−y² − (dxz + dyz)/2 − dz² is −0.12, with z along the axis of Vzz. These counts move charge from anions to cations, so they compare only between sites with like neighbours, and to about 0.03 electron. A positive imbalance makes Vzz more positive, but uneven p orbitals, which aren't counted, often outweigh it.", "The gradient at Au is less sure than the known error says. Those of linear gold(I) were 11 to 38% too small, and those of square-planar gold(III) up to 1.9 mm/s off, most of all where the measured one is near zero.", "At Ba and Si, a coarser mesh of k-points may change the gradient by up to a quarter, or by 0.04 × 10²¹ V/m² where it is small."]}, "run_times": {"this_property": ["r²SCAN single point with electric field gradients (12 atoms, 686 k-points): 25 s on 4 vCPUs (Intel Xeon).", "r²SCAN single point with electric field gradients on a coarser k-mesh as a check (12 atoms, 250 k-points): 11 s on 4 vCPUs (AMD EPYC).", "r²SCAN single point (12 atoms, 250 k-points): 28 s on 4 vCPUs (AMD EPYC).", "Together these used 4.3 vCPU-minutes."]}}